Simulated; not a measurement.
{"formula": "FeRhGe2", "space_group": "Pmc2_1", "property": "relaxed structure and formation energy", "method": {"name": "r²SCAN", "program": "dft", "known_error": "On magnetic metals in our tests, it missed measured formation enthalpies by 0.08 eV per atom and volumes by 2% on average. Its competing phases and elements may have used any of our builds. Put on one zero, their energies agreed within 0.13 meV per atom in nine of ten, but about one magnetic run in fifty ended in another state."}, "notes": ["The hull is built from a list of measured and predicted phases of these elements, in the same method. Most of those were relaxed by a learned potential and then loosely by DFT, which in a few left the potential's cell as it was.", "In our tests the cohesive energies of 22 transition metals missed by 0.4 eV per atom on average, and a compound carries its elements' errors in proportion.", "The states at the Fermi level are averaged over about 0.1 eV.", "A label such as Ge1 counts that element's sites, in the structure's order.", "The formation energy is relative to ferromagnetic bcc Fe, fcc Rh and diamond Ge.", "Our list of phases has no other structure of this formula, so none was compared.", "r²SCAN puts the magnetic metals Cr, Fe and Co too low in energy beside many of their compounds, so one that has been made can seem unstable, most of all where that element is among its competing phases. In our tests, the formation energies of CoSb, Co₂P, Zr₂Co, HfCo₂, FeGe, FeSi and Cr₃Si lay about 0.1 to 0.2 eV per atom above measured ones, but those of Pt's alloys with Cr or Fe (CrPt₃, FePt, FePt₃ and Fe₃Pt) lay about as far below.", "r²SCAN can give a metal moments that are too large, or that the real one lacks, and can choose the wrong order."], "values": {"formation_energy_eV_per_atom": -0.234, "energy_above_hull_meV_per_atom": 70, "cohesive_energy_eV_per_atom": 4.7, "band_gap_eV": 0.0, "states_at_fermi_level_per_eV_per_atom": 0.43, "unenhanced_sommerfeld_coefficient_mJ_per_K2_per_mol_of_atoms": 1.02, "density_g_per_cm3": 8.52, "volume_Å3_per_atom": 14.82, "magnetic_order": "antiferromagnetic", "kind_of_order_is_decided_in_this_method": true, "net_moment_μB_per_formula_unit": 0.0, "dimensions_of_bonding": 3, "is_polar": true, "nearest_neighbours_Å": {"Rh–Ge": 2.42, "Fe–Ge": 2.45}, "neighbours": {"Fe": "6 Ge at 2.45 to 2.57 Å, 2 Fe at 2.86 Å and 2 Rh at 2.97 Å", "Rh": "6 Ge at 2.42 to 2.60 Å, 2 Rh at 2.90 Å and 2 Fe at 2.97 Å", "Ge1": "2 Fe at 2.49 and 2.54 Å, 4 Rh (2 at 2.50 and 2 at 2.52 Å) and 2 Ge at 2.81 Å", "Ge2": "2 Rh at 2.42 and 2.60 Å, 4 Fe (2 at 2.45 and 2 at 2.57 Å) and 2 Ge at 2.81 Å"}, "lowest_mixture_of_other_formulas": [{"formula": "RhGe", "space_group": "Pnma", "share_of_atoms": 0.5, "formation_energy_eV_per_atom": -0.558, "structure_is_from": "the Materials Project"}, {"formula": "Fe3Ge", "space_group": "Pm-3m", "share_of_atoms": 0.333, "formation_energy_eV_per_atom": -0.075, "structure_is_from": "the Materials Project"}, {"formula": "Ge", "share_of_atoms": 0.167}], "energy_above_that_mixture_meV_per_atom": 70}, "structure": {"cell": {"a": 3.378, "b": 6.278, "c": 5.589}, "sites": [["Fe", "2a", 0, 0.0475, 0], ["Rh", "2b", 0.5, 0.4369, 0.0108], ["Ge", "2a", 0, 0.3234, 0.319], ["Ge", "2b", 0.5, 0.1801, 0.6881]], "relaxed_in": "r²SCAN", "before_relaxation": {"source": "a calculated one from the Open Quantum Materials Database", "space_group": "Pmc2_1", "cell": {"a": 3.346, "b": 6.268, "c": 5.618}, "sites": [["Fe", "2a", 0, 0.0499, 0], ["Rh", "2b", 0.5, 0.4395, 0.0093], ["Ge", "2a", 0, 0.3127, 0.3173], ["Ge", "2b", 0.5, 0.1696, 0.6928]]}}, "notes_on_the_results": {"notes": ["DFT reaches this structure both by itself and after a learned potential has taken the relaxation's first steps. No distortion of lower symmetry was looked for, except any that an order of spins or orbitals brings, so the crystal may be unstable against one."]}, "run_times": {"relaxation_and_ground_state": ["The learned potential PET-OMat, first guess at the structure, which DFT may not use (8 atoms): 7 s on 4 vCPUs (Intel Xeon).", "r²SCAN single point, 7 runs (8 atoms): from 7 s (400 k-points, light settings) to 31 s (432 k-points, spin-polarised, light settings) on 4 vCPUs (AMD EPYC), summing to 2.3 min.", "r²SCAN single point, 13 runs (spin-polarised): from 9 s (8 atoms, 400 k-points, light settings) to 37 s (16 atoms, 6×6×6 k-mesh, light settings) on 16 vCPUs (AMD EPYC), summing to 4.6 min.", "r²SCAN relaxation, 4 runs (spin-polarised): from 11 s (8 atoms, 128 k-points, 5 steps) to 41 s (16 atoms, 378 k-points, 5 steps) on 16 vCPUs (AMD EPYC), summing to 1.7 min.", "r²SCAN single point with band energies (16 atoms, 378 k-points, bands at 183 k-points, spin-polarised): 76 s on 16 vCPUs (AMD EPYC).", "Together these used 2.2 vCPU-hours."]}}